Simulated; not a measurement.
{"formula": "LaAu5Zn", "space_group": "I-4m2", "property": "plasma frequency and Fermi velocity", "method": {"name": "r²SCAN", "program": "The DFT code and BoltzTraP2 26.3.1", "known_error": "In our tests on 28 metals, its plasma frequencies missed the measured ones by 13% in the median and were mostly too high, most of all in the magnets Fe and FeSn, at 1.7 and 2.6 times the measured."}, "notes": ["BoltzTraP2 interpolated the bands from 943 irreducible k-points. The sums over the Fermi surface are at 300 K, without spin–orbit coupling. The plasma frequency is Drude's, unscreened. All electrons are taken to have one mean free path λ, which isn't calculated. Correlations that make electrons heavier are left out."], "values": {"plasma_frequency_eV": 4.11, "rms_fermi_velocity_1e5_m_per_s": 5.91, "resistivity_times_mean_free_path_1e-16_ohm_m2": 17.9, "lowest_plasma_frequency_eV": 4.11, "highest_plasma_frequency_eV": 4.12, "resistivity_times_mean_free_path_along_best_axis_1e-16_ohm_m2": 17.0, "resistivity_times_mean_free_path_along_worst_axis_1e-16_ohm_m2": 18.4}, "structure": {"cell": {"a": 7.16, "c": 5.345}, "sites": [["La", "2a", 0, 0, 0], ["Au", "2c", 0, 0.5, 0.25], ["Au", "8g", 0.3041, 0.3041, 0], ["Zn", "2d", 0, 0.5, 0.75]], "relaxed_in": "r²SCAN", "starting_structure": "a calculated one, made by putting other elements into a structure from the Materials Project or the Crystallography Open Database and relaxing it with the learned potential PET-OMat"}, "ground_state": {"method": "r²SCAN", "program": "dft", "energy_above_hull_meV_per_atom": 2, "magnetic_order": "none"}, "notes_on_the_results": {"notes": ["The plasma frequency is 4.11 eV in the ab plane and 4.12 along c, with a root mean square of 4.11. On their own k-mesh, these sums have 0.36 states per eV and atom at the Fermi level.", "The resistivity times λ is 18.4 × 10⁻¹⁶ Ω m² in the ab plane and 17.0 along c, with a harmonic mean of 17.9."]}, "run_times": {"this_property": ["r²SCAN single point with band energies, 2 runs (7 atoms, 320 k-points): 13 s (bands at 75 k-points) and 38 s (bands at 150 k-points) on 4 vCPUs (AMD EPYC).", "r²SCAN single point with band energies, 5 runs (7 atoms, 320 k-points): from 16 s (bands at 320 k-points) to 54 s (bands at 943 k-points) on 16 vCPUs (AMD EPYC), summing to 2.1 min.", "BoltzTraP2, band interpolation and Boltzmann transport, 4 runs (7 atoms, 5 bands): from 6 s (75 irreducible k-points) to 16 s (943 irreducible k-points) on 4 vCPUs (AMD EPYC), summing to 37 s.", "Together these used 40 vCPU-minutes."]}}